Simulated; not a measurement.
{"formula": "Y2Nb3Si4", "space_group": "P2_1/c", "property": "electric field gradients and quadrupole couplings", "method": {"name": "r²SCAN", "program": "dft", "known_error": "In our tests on 74 crystals, 83 quadrupole couplings of various elements lay typically 10% from the measured ones, and within 25% four times in five, though small ones can be far off."}, "notes": ["The gradients are for atoms at rest. Vzz is the tensor's principal value of largest size. A coupling is the size of eQVzz/h, for the isotope's tabulated quadrupole moment Q (Stone, IAEA, INDC(NDS)-0833, 2021). A site's number counts its element's sites in the structure's order."], "caution": "Some of these results are doubtful; see the notes after them.", "structure": {"cell": {"a": 7.044, "b": 7.058, "c": 6.895, "beta": 108.76}, "sites": [["Y", "4e", 0.3115, 0.1702, 0.4341], ["Nb", "2a", 0, 0, 0], ["Nb", "4e", 0.243, 0.6769, 0.2523], ["Si", "4e", 0.0053, 0.1247, 0.6273], ["Si", "4e", 0.4164, 0.5369, 0.631]], "relaxed_in": "r²SCAN", "starting_structure": "a calculated one from the Alexandria database"}, "values": {"sites": {"Y": {"Vzz_1e21_V_per_m2": 3.26, "asymmetry": 0.93}, "Nb1": {"Vzz_1e21_V_per_m2": 4.74, "asymmetry": 0.44, "Vzz_axis": "at 81° to its shortest bond (to Si)", "isotope": "93Nb", "quadrupole_coupling_size_MHz": 36.6, "highest_NQR_line_MHz": 6.01}, "Nb2": {"Vzz_1e21_V_per_m2": 2.66, "asymmetry": 0.67, "Vzz_axis": "at 39° to its shortest bond (to Si)", "isotope": "93Nb", "quadrupole_coupling_size_MHz": 20.6, "highest_NQR_line_MHz": 3.31}, "Si1": {"Vzz_1e21_V_per_m2": 2.53, "asymmetry": 0.46}, "Si2": {"Vzz_1e21_V_per_m2": 2.26, "asymmetry": 0.89}}}, "ground_state": {"method": "r²SCAN", "program": "dft", "energy_above_hull_meV_per_atom": 0, "magnetic_order": "none"}, "notes_on_the_results": {"notes": ["By Löwdin's projections, Nb1's d orbitals hold 4.33 electrons, and dxy + dx²−y² − (dxz + dyz)/2 − dz² is 0.00, with z along the axis of Vzz; Nb2's d orbitals hold 4.44 electrons, and dxy + dx²−y² − (dxz + dyz)/2 − dz² is +0.01, with z along the axis of Vzz. These counts move charge from anions to cations, so they compare only between sites with like neighbours, and to about 0.03 electron. A positive imbalance makes Vzz more positive, but uneven p orbitals, which aren't counted, often outweigh it.", "At Y, Si1 and Si2, a coarser mesh of k-points may change the gradient by up to a quarter, or by 0.04 × 10²¹ V/m² where it is small.", "Where the asymmetry is near 1, Vzz's sign and axis say little."]}, "run_times": {"this_property": ["r²SCAN single point with electric field gradients, 2 runs (18 atoms): 15 s (280 k-points) and 25 s (576 k-points) on 16 vCPUs (AMD EPYC).", "r²SCAN single point (18 atoms, 280 k-points): 24 s on 16 vCPUs (AMD EPYC).", "Together these used 17 vCPU-minutes."]}}